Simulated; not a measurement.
{"formula": "Rb3Na3CdBr8", "space_group": "R-3m", "property": "band gap", "method": {"name": "HSE06, without phonons or spin–orbit coupling, but for the values that name the coupling", "program": "dft"}, "notes": ["Coordinates of k are in the reciprocal axes of the conventional cell."], "structure": {"cell": {"a": 8.608, "c": 23.338}, "sites": [["Rb", "9d", 0.5, 0, 0.5], ["Na", "9e", 0.5, 0, 0], ["Cd", "3a", 0, 0, 0], ["Br", "6c", 0, 0, 0.2635], ["Br", "18h", 0.1577, 0.8423, 0.0664]], "relaxed_in": "r²SCAN+rVV10", "starting_structure": "a calculated one from the Alexandria database"}, "values": {"band_gap_eV": 4.55, "gap_type": "indirect", "valence_top_at": "zone-boundary point k = (0, 0.5, 1)", "conduction_bottom_at": "Γ", "least_direct_gap_eV": 4.58, "least_direct_gap_at": "Γ", "band_gap_with_spin_orbit_eV": 4.49}, "ground_state": {"method": "r²SCAN+rVV10", "program": "dft", "energy_above_hull_meV_per_atom": 42, "band_gap_eV": 3.87, "magnetic_order": "none"}, "notes_on_the_results": {"notes": ["The gap with spin–orbit coupling is HSE06's, less the 0.06 eV that the coupling takes from the gap in r²SCAN on this structure.", "In r²SCAN the coupling makes the gap direct."], "on_the_method": {"known_error": "In our tests on ten ionic halides to which it gave 4 to 6 eV, HSE06 was 1.1 to 2.6 eV narrower than the measured band gap."}}, "run_times": {"this_property": ["HSE06 single point with band energies (15 atoms, 16 k-points, bands at 2 k-points): 22 s on 16 vCPUs (Intel Xeon).", "r²SCAN single point, 2 runs (15 atoms): 14 s (25 k-points) and 28 s (108 k-points) on 4 vCPUs (Intel Xeon).", "r²SCAN single point with band energies (15 atoms, 25 k-points, bands at 35 k-points): 14 s on 16 vCPUs (Intel Xeon).", "r²SCAN single point with band energies (15 atoms, 25 k-points, bands at 19 k-points): 25 s on 4 vCPUs (Intel Xeon).", "r²SCAN+SOC single point with band energies (15 atoms, 25 k-points, with a search for the band edges over many further k-points): 18 s on 16 vCPUs (Intel Xeon).", "Together these used 19 vCPU-minutes.", "Of these, the runs added for a study of the band edges with spin–orbit coupling (methods run: r²SCAN, r²SCAN+SOC) used 13 vCPU-minutes.", "A calculation may also rest on runs that weren't added for it."]}}